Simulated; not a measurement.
{"formula": "AcPdRuO6", "space_group": "P-31c", "property": "magnetic ground state among collinear orders", "method": {"name": "r²SCAN", "program": "dft", "known_error": "On insulators without a U in our tests, it told rightly whether a magnet has a net moment or is an antiferromagnet in 124 of 135, missed measured ordered moments by 0.4 μB on average, and gave an order to 9 of 22 that really have none."}, "notes": ["The moments are spins alone, and a site's is that within a sphere whose radius is about 0.4 of its atom's shortest bond. That holds only a third to three quarters of a 4d or 5d ion's spin.", "The values with spin–orbit coupling rest on a further run, with no atom moved and the spins started along c. All the others leave it out.", "The magnetic orders were compared without spin–orbit coupling, which is strong on Ru, and can change which is lowest."], "caution": "Some of these results are doubtful; see the notes after them.", "values": {"magnetic_order": "antiferromagnetic", "kind_of_order_is_decided_in_this_method": true, "net_moment_μB_per_formula_unit": 0.0, "site_moments_μB": {"Pd": [0.03, -0.03], "Ru": [1.53, -1.53], "O": [0.13, -0.13]}, "with_spin_orbit": {"sizes_of_spin_moments_μB": {"Ru": 1.52}}, "without_it_on_the_same_k_points": {"sizes_of_spin_moments_μB": {"Ru": 1.53}}, "list_of_orders": [{"order": "the ground state's order (spins opposed in none of the Ru–Ru pairs at 5.21 Å and all at 6.16 Å)", "energy_meV_per_magnetic_atom": -10.6}, {"order": "spins opposed in none of the Ru–Ru pairs at 5.21 Å and half at 6.16 Å", "energy_meV_per_magnetic_atom": -5.4}, {"order": "parallel spins", "energy_meV_per_magnetic_atom": 0}, {"order": "spins opposed in 2/3 of the Ru–Ru pairs at 5.21 Å and 1/3 at 6.16 Å", "energy_meV_per_magnetic_atom": 2.0}]}, "structure": {"cell": {"a": 5.214, "c": 10.753}, "sites": [["Pd", "2c", "1/3", "2/3", 0.25], ["Ac", "2b", 0, 0, 0], ["Ru", "2d", "2/3", "1/3", 0.25], ["O", "12i", 0.0068, 0.3745, 0.6488]], "relaxed_in": "r²SCAN", "starting_structure": "a calculated one from the Alexandria database"}, "ground_state": {"method": "r²SCAN", "program": "dft", "energy_above_hull_meV_per_atom": 0}, "notes_on_the_results": {"notes": ["By their coarse meshes of k-points, the list's energies can be several meV off.", "Spins are parallel out to 5.21 Å, and opposed in all of the Ru–Ru pairs at 6.16 Å and in all at 8.07 Å. The spins form alternating (001) layers, 5.4 Å apart.", "This is the lowest state found from seven collinear starts. The list's distances and energies, per Ru, are from rougher runs with fewer k-points, on the structure relaxed from parallel spins. With the full k-points, and relaxed only where that promised a gain, this state lies 10.6 meV per Ru below parallel spins. Relaxing this order promised next to no gain, so its structure is the one to which the parallel start relaxed. The list leaves out further states, from +3.5 up.", "Without a U, the gap in r²SCAN of a compound with moments on an open d shell can be several times too narrow."]}}